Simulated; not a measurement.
{"formula": "NaSr2AcS4", "space_group": "P2/m", "property": "effective masses", "method": {"name": "r²SCAN+rVV10 without spin–orbit coupling or phonons, as the bare bands' conductivity masses, averaged over each edge's carriers at 300 K", "program": "The DFT code and BoltzTraP2 26.3.1", "known_error": "In our tests against HSE06 with spin–orbit coupling, r²SCAN's mean masses were 8% off for the electrons of 12 semiconductors and 13% off for the holes of nine, which were mostly too light."}, "notes": ["A carrier's mass is the harmonic mean over directions.", "The distance to the next band is the least at one k-point, among the states within 0.1 eV of the edge.", "Coordinates of k are in the reciprocal axes of the conventional cell.", "The remaining notes are on the crystal's structure and ground state.", "The gap in r²SCAN+rVV10 is typically 20 to 30% too narrow, by our tests."], "values": {"electron_mass_mₑ": 0.49, "electron_masses_by_direction_mₑ": {"along [101]": 0.35, "along b": 0.35, "along [10−1]": 2.9}, "electron_density_of_states_mass_mₑ": 0.69, "effective_density_of_conduction_states_at_300_K_per_cm3": 1.4e+19, "conduction_bottom_at": "Γ", "distance_to_the_next_conduction_band_eV": 1.82, "hole_mass_mₑ": 1.5, "hole_masses_by_direction_mₑ": {"at 5° from [101]": 0.83, "along b": 2.1, "at 4° from [10−1]": 3.0}, "hole_density_of_states_mass_mₑ": 2.8, "effective_density_of_valence_states_at_300_K_per_cm3": 1.2e+20, "valence_top_at": "near k = (0, 0.09, 0)", "distance_to_the_next_valence_band_eV": 0.0}, "structure": {"cell": {"a": 7.257, "b": 4.291, "c": 7.363, "beta": 108.87}, "sites": [["Na", "1a", 0, 0, 0], ["Sr", "1f", 0, 0.5, 0.5], ["Sr", "1g", 0.5, 0, 0.5], ["Ac", "1e", 0.5, 0.5, 0], ["S", "2m", 0.2508, 0, 0.7528], ["S", "2n", 0.256, 0.5, 0.2528]], "relaxed_in": "r²SCAN+rVV10", "starting_structure": "a calculated one from the Alexandria database"}, "ground_state": {"method": "r²SCAN+rVV10", "program": "dft", "energy_above_hull_meV_per_atom": 21, "magnetic_order": "none"}, "notes_on_the_results": {"notes": ["The valence band comes within 0.02 eV of its top at Γ too."]}, "run_times": {"this_property": ["r²SCAN+rVV10 single point with band energies, 5 runs (8 atoms, 48 k-points): from 11 s (bands at 75 k-points) to 31 s (bands at 320 k-points) on 16 vCPUs (Intel Xeon), summing to 1.7 min.", "r²SCAN+rVV10 single point with band energies (8 atoms, 48 k-points, bands at 1 k-point): 26 s on 4 vCPUs (Intel Xeon).", "BoltzTraP2, band interpolation and Boltzmann transport (8 atoms, 6 bands, 593 irreducible k-points): 7 s on 4 vCPUs (AMD EPYC).", "Together these used 30 vCPU-minutes."]}}